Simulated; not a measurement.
{"property": "core-level binding energies and their shifts (XPS)", "surface": "bare monoclinic HfO₂(-111)", "species": "What this step leaves on the surface.", "step": "Dissociative adsorption, on bare monoclinic HfO₂(-111): MoO₂Cl₂ dissociates at its bond to Cl", "equation": "MoO₂Cl₂ → MoO₂Cl* + Cl*", "notation": "A star marks what is bound to the surface.", "molecules": ["MoO₂Cl₂, dichlorodioxomolybdenum"], "structure_from": "r²SCAN+rVV10 in our DFT code relaxed it, after a search with a learned potential. In that functional the step's energy is -3.22 eV, where a negative one is downhill. That doesn't show that the step occurs, and the product may have lower forms.", "series": ["Core levels after a step on several surfaces: MoO₂Cl₂ dissociates at its bond to Cl, changing the surface", "Core levels after a step on bare monoclinic HfO₂(-111): a precursor of Mo dissociates at its bond to Cl, changing the rest of the precursor", "Core levels after a step on bare monoclinic HfO₂(-111): MoO₂Cl₂ loses one Cl after another, the first as it arrives from the gas, changing the number of ligands already lost"], "slab": "The slab was cut from the bulk crystal, with 3 trilayers, of which the lowest is held. Its back is bare and relaxed. Here its cell has 74 O, 36 Hf, Mo and 2 Cl in all, on 1.31 nm², which makes 0.76 of the added species per nm².", "definition": "A binding energy is the energy that takes one electron out of that atom's core shell, with the other electrons relaxed and the nuclei held, as in the main line of an X-ray photoelectron spectrum (XPS). It counts from the clean face's vacuum level, with the substrate's own lines held where they are on the clean face, as spectra are aligned in practice. A measured spectrum counts from the sample's Fermi level, and so lies several eV lower, so it's the distances between the lines here, the substrate's included, that compare with one. A shift is this line less the other, so that a positive one is a higher binding energy. Its initial-state part is the change in the depth of the shell's Kohn–Sham level without a hole, and its final-state part is the rest, which is negative where the hole is better screened. Satellites, multiplets and vibrations are left out.", "method": "Plane-wave PAW DFT in VASP 6.6.1, in r²SCAN, HSE06 and PBEsol, all on that one structure, with a cutoff of 450 eV, real-space projectors, Gaussian smearing of 0.05 eV, the Γ point, and the Coulomb kernel cut off across the vacuum. The PAW files are O, Hf_sv_GW, Mo_sv and Cl_GW. Each energy is the difference of two self-consistent total energies, with and without the hole (ΔSCF). The hole is spherical and has no spin, and the rest of the core is frozen. The runs have no spin. The electron leaves the slab. Our own classical correction turns the thin slab, with a hole in every cell, into a thick solid with one hole. It treats the hole as a charge in a layered dielectric (after Komsa and Pasquarello, Phys. Rev. Lett. 110, 095505, 2013), whose permittivity is the slab's own answer to a field in r²SCAN. With a hole the bands' fillings are held, with few or no empty bands, so VASP's warnings of too few bands and of their order are expected. The energy is minimised until a step gains under 3 meV, or for at most 16 steps (twice, if those still gain over 30), in PBEsol from the ground state's orbitals, and then in each other functional from the last one's. That aims at the state which grows out of the ground state, though where the hole pulls an empty level down, electrons can drift into it. Charges are Bader's, from critic2, and count the hole's own. They're only a rough guide to a shift, since a hole makes its atom's basin swell, and the border between two atoms of one element moves easily. So a species' gain of Bader electrons overstates what the hole draws from the slab, most of all where its atom is bonded to the surface. A bond here is a distance within about 0.4 Å of the sum of two covalent radii.", "scale": "", "known_errors": "Our lab check was on OH, water and small molecules on oxides, half of them on TiO₂. r²SCAN missed 14 measured shifts between two lines of one element in one sample by 0.30 eV on average, or 11% of their mean size (HSE06 by 0.31 eV and PBEsol by 0.29 eV), and by 1.1 at most, and had the right sign in 14 of the 14 of 0.2 eV or more. It missed 4 distances between lines of unlike elements by 0.34 eV on average, or 0.16% (HSE06 by 0.26 eV and PBEsol by 0.53 eV), and by 0.5 at most. That met our own marks. It had no case like this one, with such a species on this sort of substrate, so these values' errors may be larger. A transition metal's own line in a compound is less sure: r²SCAN missed 6 measured shifts of Ti, Cr, Fe and Co between gases by 0.45 eV on average, or 18% (HSE06 by 0.30 eV). The scale of Mo and Hf is set in a metallic crystal, and carries over to other materials less well. On such scales r²SCAN's binding energies of gases were off from measurements by -0.1 to +0.1 eV for Sn, -1.2 to -0.3 eV for Ti, -1.1 to -0.3 eV for Cr, +0.3 to +0.4 eV for Fe and +0.2 to +0.9 eV for Co (at most 0.3%), and no other element was tested. A distance between such a line and another element's has that error too, and shifts between like compounds should be surer. On the molecules by which we chose the PAW files, r²SCAN's shifts differed on average from those of all-electron PySCF, whose whole core relaxes, by 0.17 eV for Mo (3%; 4 molecules; 0.04 eV in the final-state part alone), 0.09 eV for Cl (3%; 7 molecules; 0.03 eV in the final-state part alone), 0.03 eV for O (2%; 8 molecules; 0.05 eV in the final-state part alone) and 0.04 eV for Hf (2%; 3 molecules; 0.25 eV in the final-state part alone). In tests on a few insulators and semiconductors, a line moved by 0.03 eV on average and 0.16 at most with the holes twice as far apart, at the same coverage (21 holes, in PBEsol); by 0.03 eV on average and 0.10 at most with a thicker slab (9 holes, in PBEsol); by 0.01 eV on average and 0.08 at most with a finer k-mesh (15 holes, in PBEsol); by 0.03 eV on average and 0.13 at most with a cutoff of 600 eV and exact projectors (9 holes, in r²SCAN). Between our thin slabs of one compound, the distance of the substrate's own lines from each other varies by up to about 0.4 eV (0.7 in SrTiO₃). No shift of a surface species from a free molecule was checked against measurements, and such a one also has the error of the face's vacuum level. The lines are for this coverage, and include the field of the species in the other cells. In three PBEsol tests outside metals, a quarter of the coverage moved a line by 0.14 to 0.37 eV, or 14 to 27% of the species' change to the vacuum level. A line also depends on its structure: bonds 0.02 Å shorter moved one molecule's Hf 4f by 0.22 eV.", "substrate": {"about": "Its own lines are of a hole on one atom near the clean slab's middle, which is only 4 Å under its outermost atoms, moved by their initial-state shifts to the mean of that element's atoms there.", "binding_energy_eV": {"Hf 4f7/2": {"r²SCAN": 21.57, "HSE06": 21.54, "PBEsol": 21.24}, "O 1s": {"r²SCAN": 535.48, "HSE06": 535.48, "PBEsol": 535.65}}, "standard_deviation_of_those_atoms'_levels_in_r²SCAN_eV": {"Hf": 0.1, "O": 0.33}, "electronic_permittivity_in_the_slab's_middle_in_r²SCAN": 4.5, "change_of_the_vacuum_level_from_the_clean_face's_in_r²SCAN_eV": 0.24}, "lines": [{"line": "Mo 3d5/2", "atom": "Mo1", "which_is": "Mo in ClMoO2, bonded to 2 O and Cl, and to 2 O of the surface", "atoms_like_it_with_itself": 1, "bond_lengths_ang": {"O": [1.72, 1.76], "Cl": [2.25], "surface O": [1.84, 2.24]}, "height_over_the_clean_face's_outermost_heavy_atom_ang": 1.0, "doubt": "Its energy was slow to settle, probably as electrons drifted into a level that the hole pulls down. So every functional's value may include some or all of that transfer, and a measured line may be split, or lie higher. The functionals differ by over 1 eV, which is far more than usual.", "binding_energy_eV": {"r²SCAN": 238.1, "HSE06": 239.03, "PBEsol": 237.61}, "shifts": [{"from": "free MoO2Cl2's Mo bonded to 2 O and 2 Cl", "eV": {"r²SCAN": -1.51, "HSE06": -1.25, "PBEsol": -1.53}, "initial-state_part_in_r²SCAN_eV": 0.55, "final-state_part_in_r²SCAN_eV": -2.06}], "in_r²SCAN": {"bader_charge_without_and_with_the_hole_e": [2.6, 2.24], "species'_gain_of_bader_electrons_with_the_hole": 0.66, "correction_for_the_hole's_images_already_included_eV": 2.37}}, {"line": "Cl 2p3/2", "atom": "Cl2", "which_is": "Cl, bonded to 2 Hf of the surface", "atoms_like_it_with_itself": 1, "bond_lengths_ang": {"surface Hf": [2.57, 2.94]}, "height_over_the_clean_face's_outermost_heavy_atom_ang": 0.9, "binding_energy_eV": {"r²SCAN": 203.46, "HSE06": 203.46, "PBEsol": 203.52}, "shifts": [{"from": "free MoO2Cl2's Cl bonded to Mo", "eV": {"r²SCAN": -3.08, "HSE06": -3.13, "PBEsol": -3.05}, "initial-state_part_in_r²SCAN_eV": -1.81, "final-state_part_in_r²SCAN_eV": -1.27}], "in_r²SCAN": {"bader_charge_without_and_with_the_hole_e": [-0.71, 0.03], "species'_gain_of_bader_electrons_with_the_hole": 0.22, "correction_for_the_hole's_images_already_included_eV": 2.42}}, {"line": "O 1s", "atom": "O3", "which_is": "O in ClMoO2, bonded to Mo, and to Hf of the surface", "atoms_like_it_with_itself": 1, "bond_lengths_ang": {"Mo": [1.76], "surface Hf": [2.29]}, "height_over_the_clean_face's_outermost_heavy_atom_ang": 0.7, "binding_energy_eV": {"r²SCAN": 536.54, "HSE06": 536.61, "PBEsol": 536.59}, "shifts": [{"from": "the substrate's own line", "eV": {"r²SCAN": 1.05, "HSE06": 1.12, "PBEsol": 0.94}, "initial-state_part_in_r²SCAN_eV": 1.37, "final-state_part_in_r²SCAN_eV": -0.32}, {"from": "free MoO2Cl2's O bonded to Mo", "eV": {"r²SCAN": -1.86, "HSE06": -1.84, "PBEsol": -1.87}, "initial-state_part_in_r²SCAN_eV": -0.3, "final-state_part_in_r²SCAN_eV": -1.56}], "in_r²SCAN": {"bader_charge_without_and_with_the_hole_e": [-0.98, -0.65], "species'_gain_of_bader_electrons_with_the_hole": 0.38, "correction_for_the_hole's_images_already_included_eV": 2.46}}, {"line": "O 1s", "atom": "O4", "which_is": "O in ClMoO2, bonded to Mo, and to Hf of the surface", "atoms_like_it_with_itself": 1, "bond_lengths_ang": {"Mo": [1.72], "surface Hf": [2.29]}, "height_over_the_clean_face's_outermost_heavy_atom_ang": 1.0, "binding_energy_eV": {"r²SCAN": 536.96, "HSE06": 537.05, "PBEsol": 537.01}, "shifts": [{"from": "the substrate's own line", "eV": {"r²SCAN": 1.48, "HSE06": 1.57, "PBEsol": 1.35}, "initial-state_part_in_r²SCAN_eV": 1.72, "final-state_part_in_r²SCAN_eV": -0.24}, {"from": "free MoO2Cl2's O bonded to Mo", "eV": {"r²SCAN": -1.43, "HSE06": -1.39, "PBEsol": -1.46}, "initial-state_part_in_r²SCAN_eV": 0.05, "final-state_part_in_r²SCAN_eV": -1.48}], "in_r²SCAN": {"bader_charge_without_and_with_the_hole_e": [-0.89, -0.59], "species'_gain_of_bader_electrons_with_the_hole": 0.38, "correction_for_the_hole's_images_already_included_eV": 2.49}}, {"line": "Cl 2p3/2", "atom": "Cl5", "which_is": "Cl in ClMoO2, bonded to Mo", "atoms_like_it_with_itself": 1, "bond_lengths_ang": {"Mo": [2.25]}, "height_over_the_clean_face's_outermost_heavy_atom_ang": 3.1, "binding_energy_eV": {"r²SCAN": 204.92, "HSE06": 205.02, "PBEsol": 204.91}, "shifts": [{"from": "free MoO2Cl2's Cl bonded to Mo", "eV": {"r²SCAN": -1.62, "HSE06": -1.57, "PBEsol": -1.66}, "initial-state_part_in_r²SCAN_eV": -0.26, "final-state_part_in_r²SCAN_eV": -1.36}], "in_r²SCAN": {"bader_charge_without_and_with_the_hole_e": [-0.46, 0.14], "species'_gain_of_bader_electrons_with_the_hole": 0.33, "correction_for_the_hole's_images_already_included_eV": 2.7}}, {"line": "O 1s", "atom": "O6", "which_is": "surface O bonded to 3 Hf, and to Mo of the species", "atoms_like_it_with_itself": 1, "bond_lengths_ang": {"Hf": [2.11, 2.17, 2.23], "species Mo": [2.24]}, "height_over_the_clean_face's_outermost_heavy_atom_ang": -1.2, "binding_energy_eV": {"r²SCAN": 535.61, "HSE06": 535.65, "PBEsol": 535.77}, "shifts": [{"from": "the substrate's own line", "eV": {"r²SCAN": 0.13, "HSE06": 0.17, "PBEsol": 0.12}, "initial-state_part_in_r²SCAN_eV": 0.12, "final-state_part_in_r²SCAN_eV": 0.01}], "in_r²SCAN": {"bader_charge_without_and_with_the_hole_e": [-1.3, -0.82], "correction_for_the_hole's_images_already_included_eV": 2.32}}, {"line": "Hf 4f7/2", "atom": "Hf7", "which_is": "surface Hf bonded to 6 O, and to Cl of the species", "atoms_like_it_with_itself": 1, "bond_lengths_ang": {"O": [2.05, 2.15, 2.15, 2.16, 2.17, 2.18], "species Cl": [2.57]}, "height_over_the_clean_face's_outermost_heavy_atom_ang": -1.3, "binding_energy_eV": {"r²SCAN": 21.67, "HSE06": 21.65, "PBEsol": 21.33}, "shifts": [{"from": "the substrate's own line", "eV": {"r²SCAN": 0.11, "HSE06": 0.11, "PBEsol": 0.09}, "initial-state_part_in_r²SCAN_eV": 0.07, "final-state_part_in_r²SCAN_eV": 0.04}], "in_r²SCAN": {"bader_charge_without_and_with_the_hole_e": [2.62, 2.74], "correction_for_the_hole's_images_already_included_eV": 2.25}}, {"line": "Hf 4f7/2", "atom": "Hf8", "which_is": "surface Hf bonded to 6 O, and to Cl of the species", "atoms_like_it_with_itself": 1, "bond_lengths_ang": {"O": [2.03, 2.07, 2.13, 2.14, 2.17, 2.38], "species Cl": [2.94]}, "height_over_the_clean_face's_outermost_heavy_atom_ang": -0.9, "binding_energy_eV": {"r²SCAN": 22.04, "HSE06": 22.06, "PBEsol": 21.68}, "shifts": [{"from": "the substrate's own line", "eV": {"r²SCAN": 0.48, "HSE06": 0.52, "PBEsol": 0.44}, "initial-state_part_in_r²SCAN_eV": 0.45, "final-state_part_in_r²SCAN_eV": 0.03}], "in_r²SCAN": {"bader_charge_without_and_with_the_hole_e": [2.65, 2.77], "correction_for_the_hole's_images_already_included_eV": 2.26}}, {"line": "Hf 4f7/2", "atom": "Hf9", "which_is": "surface Hf bonded to 6 O, and to O of the species", "atoms_like_it_with_itself": 1, "bond_lengths_ang": {"O": [2.03, 2.07, 2.08, 2.16, 2.17, 2.22], "species O": [2.29]}, "height_over_the_clean_face's_outermost_heavy_atom_ang": -1.1, "binding_energy_eV": {"r²SCAN": 21.46, "HSE06": 21.43, "PBEsol": 21.13}, "shifts": [{"from": "the substrate's own line", "eV": {"r²SCAN": -0.11, "HSE06": -0.1, "PBEsol": -0.11}, "initial-state_part_in_r²SCAN_eV": -0.18, "final-state_part_in_r²SCAN_eV": 0.07}], "in_r²SCAN": {"bader_charge_without_and_with_the_hole_e": [2.64, 2.79], "correction_for_the_hole's_images_already_included_eV": 2.26}}, {"line": "Hf 4f7/2", "atom": "Hf10", "which_is": "surface Hf bonded to 6 O, and to O of the species", "atoms_like_it_with_itself": 1, "bond_lengths_ang": {"O": [2.04, 2.1, 2.12, 2.13, 2.19, 2.23], "species O": [2.29]}, "height_over_the_clean_face's_outermost_heavy_atom_ang": -1.3, "binding_energy_eV": {"r²SCAN": 21.79, "HSE06": 21.79, "PBEsol": 21.45}, "shifts": [{"from": "the substrate's own line", "eV": {"r²SCAN": 0.23, "HSE06": 0.25, "PBEsol": 0.21}, "initial-state_part_in_r²SCAN_eV": 0.17, "final-state_part_in_r²SCAN_eV": 0.06}], "in_r²SCAN": {"bader_charge_without_and_with_the_hole_e": [2.65, 2.79], "correction_for_the_hole's_images_already_included_eV": 2.25}}, {"line": "O 1s", "atom": "O11", "which_is": "surface O bonded to 2 Hf, and to Mo of the species", "atoms_like_it_with_itself": 1, "bond_lengths_ang": {"Hf": [2.29, 2.38], "species Mo": [1.84]}, "height_over_the_clean_face's_outermost_heavy_atom_ang": 0.2, "binding_energy_eV": {"r²SCAN": 536.51, "HSE06": 536.55, "PBEsol": 536.58}, "shifts": [{"from": "the substrate's own line", "eV": {"r²SCAN": 1.03, "HSE06": 1.06, "PBEsol": 0.93}, "initial-state_part_in_r²SCAN_eV": 1.27, "final-state_part_in_r²SCAN_eV": -0.24}], "in_r²SCAN": {"bader_charge_without_and_with_the_hole_e": [-1.12, -0.73], "correction_for_the_hole's_images_already_included_eV": 2.44}}], "agreement_of_the_functionals": {"shifts_whose_sign_they_agree_on": 12, "shifts_whose_sign_they_disagree_on": 0, "other_shifts_within_0.1_eV_of_zero_in_one_or_more": 1, "their_mean_span": "0.10 eV, or 9% of the shifts' mean size"}, "clean_face's_top_atoms'_binding_energies_in_r²SCAN_eV": ["O bonded to 2 Hf, 0.0 Å deep: 534.35", "Hf bonded to 6 O, 1.4 Å deep: 21.67", "O bonded to 3 Hf, 0.5 Å deep: 535.17", "Hf bonded to 7 O, 1.4 Å deep: 21.33", "O bonded to 4 Hf, 2.2 Å deep: 535.37", "O bonded to 3 Hf, 1.0 Å deep: 535.04", "O bonded to 3 Hf, 2.5 Å deep: 535.28"], "structure": {"about": "In Å, with z along the outward normal. The atoms with lines are numbered, and the rest of the species and the slab's nearest atoms follow.", "cell_ang": [[11.87, 0.0, 0.0], [-4.945, 11.033, 0.0], [0.0, 0.0, 22.0]], "atoms": ["Mo1 0.00 0.00 0.00", "Cl2 -3.98 2.57 -0.12", "O3 1.22 -1.23 -0.31", "O4 -1.55 -0.75 0.04", "Cl5 0.41 0.61 2.13", "O6 -0.14 -0.41 -2.20", "Hf7 -4.59 1.43 -2.34", "Hf8 -1.68 2.88 -1.93", "Hf9 -2.19 -1.10 -2.13", "Hf10 1.05 -2.29 -2.33", "O11 0.03 1.66 -0.80", "O -2.12 -1.43 -4.13", "O -0.54 2.14 -3.44", "O -0.89 -2.81 -1.96", "O -6.51 0.90 -1.87", "O -3.33 2.98 -3.16", "O -3.37 -2.68 -1.46", "O -2.54 0.93 -1.87", "O 1.42 -4.27 -2.92", "Hf 1.22 1.13 -2.68", "O 3.01 -2.75 -1.66", "O 2.21 -0.71 -3.16", "O -0.19 4.41 -1.84", "O -4.22 -0.62 -2.89", "O -5.79 3.22 -2.51", "O -2.63 4.79 -1.54", "O -4.98 1.30 -4.48", "O 0.62 -2.36 -4.47", "O 2.90 1.09 -1.49", "Hf -4.54 4.86 -2.42", "O 2.09 3.05 -2.98", "Hf 4.11 -0.82 -1.88", "Hf -5.19 -2.53 -2.44", "Hf -3.84 -0.53 -5.00", "Hf 1.75 -4.21 -5.01"]}, "run_times": ["the ground state of a slab in VASP, in PBEsol and then r²SCAN and then HSE06, with its answer to a field (113 atoms): 3,796 s on 16 vCPUs (AMD EPYC).", "a core hole of a slab in VASP, in PBEsol and then r²SCAN and then HSE06, 11 runs (113 atoms): 1,529 to 2,612 s each on 16 vCPUs (AMD EPYC, Intel Xeon)."]}